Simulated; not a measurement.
{"formula": "CaNi5As2", "space_group": "Immm", "property": "plasma frequency and Fermi velocity", "method": {"name": "r²SCAN", "program": "The DFT code and BoltzTraP2 26.3.1", "known_error": "In our tests on 28 metals, its plasma frequencies missed the measured ones by 13% in the median and were mostly too high, most of all in the magnets Fe and FeSn, at 1.7 and 2.6 times the measured."}, "notes": ["BoltzTraP2 interpolated the bands from 16564 irreducible k-points. The sums over the Fermi surface are at 300 K, without spin–orbit coupling. The plasma frequency is Drude's, unscreened. All electrons are taken to have one mean free path λ, which isn't calculated. Correlations that make electrons heavier are left out.", "These are the figures of the magnetic order that is given, and can change much with that order."], "caution": "The crystal's structure or ground state is in some doubt; see the notes after the results.", "structure": {"cell": {"a": 3.724, "b": 6.623, "c": 9.028}, "sites": [["Ca", "2a", 0, 0, 0], ["Ni", "2d", 0.5, 0, 0.5], ["Ni", "8l", 0, 0.1841, 0.3547], ["As", "4j", 0.5, 0, 0.249]], "relaxed_in": "r²SCAN", "starting_structure": "a calculated one from the Alexandria database"}, "values": {"plasma_frequency_eV": 3.12, "rms_fermi_velocity_1e5_m_per_s": 2.81, "resistivity_times_mean_free_path_1e-16_ohm_m2": 15.9, "lowest_plasma_frequency_eV": 3.04, "highest_plasma_frequency_eV": 3.24, "resistivity_times_mean_free_path_along_best_axis_1e-16_ohm_m2": 13.9, "resistivity_times_mean_free_path_along_worst_axis_1e-16_ohm_m2": 17.9, "spin_polarisation_of_current_percent": 27}, "ground_state": {"method": "r²SCAN", "program": "dft", "energy_above_hull_meV_per_atom": 69, "magnetic_order": "ferromagnetic", "kind_of_order_is_decided_in_this_method": false}, "notes_on_the_results": {"notes": ["The plasma frequency is 3.24 eV along b, 3.08 along a and 3.04 along c, with a root mean square of 3.12.", "The resistivity times λ is 13.9 × 10⁻¹⁶ Ω m² along b, 16.3 along a and 17.9 along c, with a harmonic mean of 15.9.", "The mean plasma frequency is 2.49 eV for the majority spin and 1.88 eV for the minority spin, which add in squares. In these sums the two spins have 0.29 and 0.37 states per eV and atom, with root-mean-square velocities of 3.39 and 2.26 × 10⁵ m/s. With one relaxation time, the current's spin polarisation is 27%, in favour of the majority spin.", "The remaining notes are on the crystal's structure and ground state.", "The magnetic order is undecided, since the lowest states are too close to rank with confidence. DFT often gives a metal weak moments that the real one lacks, so this one's may not be real."]}, "run_times": {"this_property": ["r²SCAN single point with band energies, 49 runs (8 atoms, 864 k-points, spin-polarised): from 18 s (bands at 120 k-points) to 34 s (bands at 637 k-points) on 16 vCPUs (AMD EPYC), summing to 22 min.", "BoltzTraP2, band interpolation and Boltzmann transport, 4 runs (8 atoms): from 6 s (11 bands, 120 irreducible k-points) to 27 s (14 bands, 2,044 irreducible k-points) on 4 vCPUs (Intel Xeon), summing to 50 s.", "BoltzTraP2, band interpolation and Boltzmann transport, 2 runs (8 atoms, 14 bands): 2.1 min (6,141 irreducible k-points) and 23 min (16,564 irreducible k-points) on 32 vCPUs.", "Together these used 19 vCPU-hours."]}}